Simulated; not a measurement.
{"material": "amorphous Si₅₉B₂₇Li₈P₆ oxide", "family": "silicate glasses and oxynitrides", "design": {"base": "Si", "second": "Li", "second_percent": 8, "third": "B", "third_percent": 27, "fourth": "P", "fourth_percent": 6, "nitrogen": 0}, "nominal_atomic_percent": {"B": 9.73, "Li": 2.88, "O": 63.96, "P": 2.16, "Si": 21.26}, "method": "One cell of this glass, which learned potentials quenched from the melt and DFT then relaxed. One cell's values scatter about the glass's. Springs kept the hot anions from pairing. So fast a quench leaves more disorder than a real glass has, and the composition may really crystallise or unmix. VASP then calculated the cells in r²SCAN+rVV10 at one k-point, without spin. A cell counts as relaxed if no force is over 0.15 eV/Å. A learned potential proposes how the ions follow a strain or a field, and directions in which it slides are pinned. That can leave one cell's modulus a fifth too high. The moduli are Voigt's averages, an upper bound. Neighbours are counted within 1.32 times the cation's usual distance to its three nearest anions, and their means are over the cations. The mean bond length averages each kind of bond's median. The formation energy is from the elements' crystals and molecules, whose runs had their own cutoff and k-meshes, with no correction. The electrons' responses are plain r²SCAN's. The spectrum is of independent electrons on a finer mesh, with the empty bands raised by HSE06's shift. Tauc's line is fitted where α is 30,000 to 200,000 per cm, and no gap is given where it ends well below the cells' lowest transitions. The index is at 633 nm, from ε∞ in a finite field, with that spectrum's dispersion.", "check_against_measurements": {"summary": "Against measurements on dense films and bulk glasses of oxides and oxynitrides, this method's mean error, and its root-mean-square error in a change, were: density 1% low and 5% (45 cases); Young's modulus 18% low and 21% (29 cases); index 1% high and 3% (34 cases); dielectric constant κ 3% low and 37% (76 cases); Tauc gap 13% low and 23% (31 cases, and 1 with no value). Over amorphous materials of all sorts, they were 1% high and 2% for 50 bond lengths, and 1% high and 13% for 53 coordination numbers. No formation energy or thermal conductivity was compared.", "properties": {"density": {"bar": "met", "least_change_taken_as_resolved": "12%"}, "Young's modulus": {"bar": "missed, with an error in a change of 21% (23% among films), against a bar of 11% and 64% for predicting no change", "least_change_taken_as_resolved": "26%"}, "refractive index": {"bar": "missed, with an error in a change of 4.1% among films, against a bar of 3.5% and 19% for predicting no change", "least_change_taken_as_resolved": "7%"}, "dielectric constant κ": {"bar": "missed, with an error in a change of 37% (45% among films), against a bar of 15% and 90% for predicting no change", "least_change_taken_as_resolved": "57%"}, "Tauc gap": {"bar": "missed, with an error in a change of 23%, against a bar of 9% and 39% for predicting no change", "least_change_taken_as_resolved": "26%"}, "mean bond length": {"bar": "missed, with an error in a change of 2.7% among films, against a bar of 2% and 22% for predicting no change", "least_change_taken_as_resolved": "4%"}, "mean coordination number": {"bar": "missed, with an error in a change of 13% (15% among films), against a bar of 10% and 69% for predicting no change", "least_change_taken_as_resolved": "17%"}}}, "atoms_in_the_cell": {"B": 10, "Li": 2, "O": 63, "P": 2, "Si": 21}, "density_g_per_cm3": 2.136, "youngs_modulus_gpa": 46.473, "mean_coordination": 3.657, "mean_bond_length_angstrom": 1.573, "formation_energy_ev_per_atom": -2.777, "static_dielectric_constant": 4.005, "refractive_index": 1.466, "tauc_gap_ev": 8.009, "bulk_modulus_gpa": 23.312, "shear_modulus_gpa": 19.899, "electronic_dielectric_constant": 2.128, "hse06_gap_between_levels_at_gamma_ev": 6.406, "failures": [], "structure_from_the_learned_potential": {"cubic_cell_side_angstrom": 11.196, "positions_angstrom": {"B": [[5.403, 2.393, 2.384], [5.362, 9.156, 3.654], [6.372, 2.121, 4.681], [7.921, 5.152, 10.318], [8.514, 5.088, 5.449], [3.678, 4.158, 7.039], [0.947, 10.709, 7.449], [5.226, 7.169, 2.413], [4.156, 6.356, 1.233], [8.298, 1.037, 5.702]], "Li": [[8.599, 2.389, 9.522], [8.969, 3.352, 0.803]], "O": [[8.859, 1.595, 1.601], [7.552, 0.519, 6.746], [9.635, 0.88, 5.751], [7.391, 4.543, 6.046], [4.174, 9.104, 4.302], [1.594, 8.862, 5.136], [5.808, 2.771, 3.623], [6.129, 9.048, 7.698], [10.035, 1.994, 10.63], [10.249, 7.932, 5.589], [0.97, 5.236, 4.966], [3.841, 6.948, 2.458], [5.585, 1.906, 5.783], [0.052, 9.509, 2.367], [9.884, 4.977, 0.955], [10.688, 6.652, 2.701], [1.535, 8.247, 9.551], [7.912, 3.916, 10.414], [5.901, 1.266, 1.783], [1.032, 5.794, 10.269], [9.667, 4.377, 5.625], [0.191, 9.582, 7.231], [0.232, 7.753, 0.665], [2.46, 3.597, 11.129], [3.622, 8.993, 6.772], [1.769, 10.748, 8.534], [3.346, 5.933, 0.274], [0.31, 0.348, 3.98], [9.089, 8.401, 0.919], [2.224, 10.173, 11.084], [7.077, 10.232, 0.905], [10.644, 4.206, 3.179], [1.067, 7.019, 6.906], [0.346, 2.668, 5.163], [3.138, 6.791, 5.353], [2.461, 4.739, 6.993], [9.187, 8.447, 3.285], [3.441, 1.243, 0.222], [7.692, 1.735, 4.678], [4.469, 3.162, 1.729], [6.086, 4.684, 8.356], [4.993, 3.196, 10.398], [10.257, 7.399, 9.49], [0.035, 0.771, 1.325], [8.085, 9.044, 9.916], [6.063, 6.744, 6.605], [4.916, 0.048, 7.482], [3.935, 3.239, 8.019], [6.316, 2.074, 8.394], [3.938, 9.481, 9.238], [9.456, 10.851, 0.01], [7.9, 6.419, 10.184], [8.455, 6.235, 4.73], [8.253, 7.485, 7.84], [0.894, 0.576, 6.595], [4.51, 10.287, 1.236], [4.684, 4.572, 6.193], [7.689, 8.568, 5.53], [5.959, 8.017, 3.142], [2.237, 11.12, 2.287], [5.56, 6.462, 1.251], [5.955, 10.357, 3.375], [1.153, 5.09, 1.628]], "P": [[10.845, 5.267, 2.043], [9.85, 1.071, 0.614]], "Si": [[11.185, 1.101, 5.35], [3.151, 8.42, 5.335], [0.443, 8.363, 6.21], [5.337, 3.306, 8.845], [3.101, 11.023, 0.923], [8.394, 9.639, 0.208], [1.949, 5.101, 0.191], [1.932, 5.944, 6.052], [8.909, 7.818, 4.7], [0.627, 10.983, 2.506], [6.07, 1.091, 7.103], [4.65, 9.68, 7.801], [2.343, 9.634, 9.581], [10.338, 8.192, 1.986], [3.828, 2.795, 0.266], [7.041, 8.0, 6.898], [6.078, 5.152, 6.773], [11.021, 4.13, 4.77], [8.688, 7.649, 9.38], [0.446, 7.335, 10.345], [5.92, 10.853, 1.817]]}}, "structure_relaxed_by_dft": {"cubic_cell_side_angstrom": 11.147, "positions_angstrom": {"B": [[5.397, 2.44, 2.367], [5.436, 9.151, 3.684], [6.391, 2.157, 4.626], [7.932, 5.146, 10.225], [8.482, 5.071, 5.456], [3.611, 4.136, 6.999], [0.962, 10.699, 7.501], [5.172, 7.24, 2.351], [4.053, 6.418, 1.211], [8.257, 1.024, 5.703]], "Li": [[9.134, 2.643, 9.434], [8.815, 3.33, 0.849]], "O": [[8.807, 1.576, 1.598], [7.449, 0.436, 6.658], [9.594, 0.878, 5.834], [7.363, 4.52, 6.055], [4.303, 9.097, 4.424], [1.638, 8.867, 5.072], [5.883, 2.854, 3.564], [6.083, 8.995, 7.689], [10.216, 2.036, 10.735], [10.188, 8.049, 5.499], [0.958, 5.189, 4.833], [3.759, 7.236, 2.306], [5.531, 1.856, 5.653], [0.082, 9.376, 2.408], [9.742, 4.972, 0.926], [10.612, 6.584, 2.684], [1.566, 8.172, 9.51], [7.979, 3.905, 10.263], [5.87, 1.296, 1.771], [0.974, 5.708, 10.167], [9.642, 4.359, 5.611], [0.255, 9.559, 7.199], [0.229, 7.651, 0.646], [2.434, 3.546, 11.048], [3.553, 8.823, 6.83], [1.731, 10.722, 8.625], [3.241, 5.917, 0.293], [0.305, 0.2, 4.11], [9.074, 8.384, 0.847], [2.222, 10.042, 11.144], [7.089, 10.243, 0.869], [10.507, 4.143, 3.127], [1.017, 6.987, 6.772], [0.34, 2.623, 5.086], [3.117, 6.747, 5.237], [2.4, 4.727, 6.901], [9.075, 8.375, 3.201], [3.374, 1.194, 0.307], [7.72, 1.795, 4.69], [4.421, 3.171, 1.728], [6.013, 4.643, 8.343], [4.963, 3.088, 10.355], [10.221, 7.382, 9.393], [0.031, 0.724, 1.498], [8.081, 9.065, 9.817], [6.005, 6.704, 6.57], [4.796, 11.141, 7.333], [3.831, 3.243, 8.011], [6.182, 2.017, 8.268], [3.934, 9.468, 9.252], [9.49, 10.848, 0.001], [7.868, 6.417, 10.118], [8.43, 6.227, 4.754], [8.213, 7.447, 7.764], [0.892, 0.652, 6.694], [4.535, 10.228, 1.293], [4.647, 4.516, 6.165], [7.597, 8.554, 5.472], [5.968, 8.006, 3.099], [2.255, 10.996, 2.397], [5.463, 6.36, 1.298], [6.031, 10.35, 3.382], [1.062, 4.988, 1.576]], "P": [[10.724, 5.211, 2.006], [9.88, 1.073, 0.691]], "Si": [[11.138, 1.076, 5.408], [3.177, 8.374, 5.318], [0.457, 8.382, 6.123], [5.263, 3.246, 8.793], [3.096, 10.916, 1.015], [8.4, 9.65, 0.163], [1.887, 5.033, 0.156], [1.897, 5.914, 5.929], [8.836, 7.816, 4.653], [0.648, 10.843, 2.621], [5.968, 1.033, 6.987], [4.593, 9.6, 7.783], [2.34, 9.576, 9.614], [10.28, 8.115, 1.954], [3.788, 2.741, 0.278], [6.98, 7.967, 6.849], [6.027, 5.112, 6.758], [10.952, 4.08, 4.703], [8.654, 7.646, 9.299], [0.443, 7.271, 10.266], [5.949, 10.84, 1.821]]}}, "run_times": ["melt and quench on the learned potential PET-MAD-S 1.6 (with VASP's single points, to correct its pressure), 6 runs (97 to 103 atoms): 4,780 to 5,720 s each on 4 vCPUs (AMD EPYC).", "r²SCAN+rVV10 relaxation in VASP, 6 runs (97 to 103 atoms): 195 to 498 s each on 16 vCPUs (AMD EPYC, Intel Xeon).", "r²SCAN response to a field in VASP, 4 runs (97 to 101 atoms): 588 to 1,085 s each on 16 vCPUs (AMD EPYC, Intel Xeon).", "r²SCAN+rVV10 force constants in VASP, 4 runs (97 to 101 atoms): 259 to 683 s each on 16 vCPUs (AMD EPYC, Intel Xeon).", "r²SCAN+rVV10 elastic constants in VASP, 6 runs (97 to 103 atoms): 520 to 1,804 s each on 16 vCPUs (AMD EPYC, Intel Xeon).", "HSE06 levels in VASP, 4 runs (97 to 101 atoms): 68 to 104 s each on 16 vCPUs (AMD EPYC, Intel Xeon).", "r²SCAN optical spectrum in VASP, 4 runs (97 to 101 atoms): 323 to 557 s each on 16 vCPUs (AMD EPYC, Intel Xeon).", "r²SCAN response to a field in VASP (again, by damped steps, as the Born charges had missed their sum rule), 2 runs (98 atoms): 566 to 1,040 s each on 16 vCPUs (AMD EPYC, Intel Xeon)."]}